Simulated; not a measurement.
{"formula": "K2TlCdF5", "space_group": "Immm", "property": "relaxed structure and formation energy", "method": {"name": "r²SCAN", "program": "our DFT code", "known_error": "On oxides and halides in our tests, it missed measured formation enthalpies by 0.07 eV per atom and volumes by 1% on average. Its competing phases and elements may have used any of our builds. Put on one zero, their energies agreed within 0.13 meV per atom in nine of ten, but about one magnetic run in fifty ended in another state."}, "notes": ["A learned potential took the relaxation's first steps, and DFT finished it. No distortion of lower symmetry was looked for, except any that an order of spins or orbitals brings, so the crystal may be unstable against one.", "The values with spin–orbit coupling rest on a further run, with no atom moved. All the others leave it out. In our tests on six compounds, our DFT code and VASP differed by 0.01 eV per atom on average in the coupling's effect on the formation energy.", "The hull is built from a list of measured and predicted phases of these elements, in the same method. Most of those were relaxed by a learned potential and then loosely by DFT, which in a few left the potential's cell as it was.", "Without spin–orbit coupling, which lowers free atoms of Tl, Pb, Bi and Po, the cohesive energy is too high.", "A label such as F1 counts that element's sites, in the structure's order.", "The formation energy is relative to bcc K, hcp Tl, hcp Cd and F₂ molecules.", "Our list of phases has no other structure of this formula, so none was compared.", "Without spin–orbit coupling, the gap in r²SCAN of a halide of Tl or Pb is typically about 10% too narrow.", "With spin–orbit coupling a gap in r²SCAN is usually too narrow, so it needn't be nearer the real one than the gap without."], "structure": {"cell": {"a": 4.304, "b": 6.208, "c": 12.609}, "sites": [["K", "4i", 0, 0, 0.2883], ["Tl", "2b", 0, 0.5, 0.5], ["Cd", "2d", 0.5, 0, 0.5], ["F", "2c", 0.5, 0.5, 0], ["F", "8l", 0, 0.2562, 0.1294]], "relaxed_in": "r²SCAN", "before_relaxation": {"source": "a calculated one from the Alexandria database", "space_group": "Immm", "cell": {"a": 4.381, "b": 6.374, "c": 12.798}, "sites": [["K", "4i", 0, 0, 0.2865], ["Tl", "2b", 0, 0.5, 0.5], ["Cd", "2d", 0.5, 0, 0.5], ["F", "2c", 0.5, 0.5, 0], ["F", "8l", 0, 0.258, 0.1296]]}}, "values": {"formation_energy_eV_per_atom": -2.534, "energy_above_hull_meV_per_atom": 39, "cohesive_energy_eV_per_atom": 3.56, "band_gap_eV": 4.74, "gap_is_direct": false, "least_direct_gap_eV": 4.92, "density_g_per_cm3": 4.83, "volume_Å3_per_atom": 18.72, "magnetic_order": "none", "formation_energy_with_spin_orbit_eV_per_atom": -2.511, "band_gap_with_spin_orbit_eV": 4.49, "least_direct_gap_with_spin_orbit_eV": 4.69, "dimensions_of_bonding": 3, "is_polar": false, "nearest_neighbours_Å": {"Cd–F": 2.15, "K–F": 2.56, "Tl–F": 3.1}, "neighbours": {"K": "7 F (2 at 2.56, 1 at 2.67 and 4 at 2.83 Å)", "Tl": "10 F (2 at 3.10 and 8 at 3.13 Å)", "Cd": "6 F (2 at 2.15 and 4 at 2.23 Å) [CdF₆ octahedron, angles 86 to 94°]", "F1": "2 Cd at 2.15 Å (180° apart), 2 K at 2.67 Å and 2 Tl at 3.10 Å", "F2": "1 Cd at 2.23 Å, 3 K (1 at 2.56 and 2 at 2.83 Å) and 2 Tl at 3.13 Å"}, "shortest_distances_of_other_pairs_Å": {"K–Cd": 3.43, "Tl–Cd": 3.78, "K–K": 3.9}, "lowest_mixture_of_other_formulas": [{"formula": "KCdF3", "space_group": "Pnma", "share_of_atoms": 0.556, "formation_energy_eV_per_atom": -2.707, "structure_is_from": "the Materials Project"}, {"formula": "KF", "space_group": "Fm-3m", "share_of_atoms": 0.222, "formation_energy_eV_per_atom": -2.929, "structure_is_from": "the Materials Project"}, {"formula": "TlF", "space_group": "Pbcm", "share_of_atoms": 0.222, "formation_energy_eV_per_atom": -1.882, "structure_is_from": "the Materials Project"}], "energy_above_that_mixture_meV_per_atom": 39}, "notes_on_the_results": {"notes": ["Through its 10 F, Tl shares faces with 2 Tl and 4 Cd, and corners with 2 Tl. Through its 6 F, Cd shares faces with 4 Tl, and corners with 2 Cd (Cd–F–Cd 180°). That count leaves out K.", "No moments survive from a start with parallel spins.", "The band gap is indirect, from the zone-boundary point k = (0.5, 0.5, 0) to the zone-boundary point k = (0, 0, 1). The least direct gap lies at the zone-boundary point k = (0, 0, 1). Here k is in the reciprocal axes of the conventional cell."]}, "run_times": {"relaxation_and_ground_state": ["The learned potential PET-MAD, first guess at the structure, which DFT may not use (9 atoms): 9 s on 4 vCPUs (AMD EPYC).", "Our DFT code, r²SCAN single point, 2 runs (9 atoms): 7 s (48 k-points) and 16 s (72 k-points, spin-polarised) on 4 vCPUs (Intel Xeon).", "Our DFT code, r²SCAN relaxation (9 atoms, 72 k-points, 5 steps): 13 s on 4 vCPUs (Intel Xeon).", "Our DFT code, r²SCAN relaxation (9 atoms, 240 k-points, 2 steps): 7 s on 16 vCPUs (Intel Xeon).", "Our DFT code, r²SCAN single point with band energies, 2 runs (9 atoms, 72 k-points): 10 s (bands at 18 k-points) and 16 s (bands at 79 k-points) on 4 vCPUs (Intel Xeon).", "Our DFT code, r²SCAN+SOC single point with band energies (9 atoms, 48 k-points, bands at 9 k-points): 17 s on 4 vCPUs (Intel Xeon).", "Our DFT code, r²SCAN+SOC single point with band energies (9 atoms, 48 k-points, with a search for the band edges over many further k-points): 21 s on 16 vCPUs (Intel Xeon).", "Together these used 13 vCPU-minutes."]}}